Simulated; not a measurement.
{"formula": "Ca4Nb2O9", "space_group": "P2_1/c", "property": "point defect", "of": {"defect": "F on O's site", "site": ["O", "4e", 0.1714, 0.1699, 0.5515]}, "method": {"name": "HSE06 supercell at one k-point, with the atoms held where r²SCAN left them after a search in PBEsol, and corrected for its size", "program": "VASP 6.6.1, with our DFT code for the band gap and the permittivities, and pydefect 0.10.1 for the correction", "known_error": "Twenty donors' levels were 0.13 eV from measured ones on average, but the eight deeper than 0.1 eV were 0.3 off and the worst 1.2."}, "notes": ["Charges from +1 to −1 were calculated, in a supercell of 120 atoms whose images lie 11.0 Å apart. There, at one mean-value k-point, away from Γ, VASP relaxed ten defect structures with PBEsol, and then, with r²SCAN, the best at each charge that the defect held. A relaxation stops, often at its first step in the second functional, once it is predicted to gain under 4 meV more in the first or 8 meV in the second, and that gain is counted. One that runs out of steps may have up to 50 meV left. The size correction (after Kumagai and Oba) uses a static permittivity of 21 to 51 by axis. Of three sites it is on the one that is lowest at a charge of +1, by 0.01 and 0.12 eV in PBEsol. Its other charges were started only there, and on another site its levels may differ. Of the nine sites that O has, only three were calculated.", "Only the nearest neighbours are listed, so longer bonds may be left out.", "In such a compound of Nb, HSE06's gap may be too wide as well as too narrow, and the levels' depths err with it.", "The remaining notes are on the crystal's structure and ground state.", "In a wide-gap oxide of Ti, V, Nb, Ta, Mo or W, the gap in r²SCAN is typically 0 to 15% below the measured edge of absorption, by our tests."], "caution": "Some of these results are doubtful; see the notes after them.", "structure": {"cell": {"a": 9.82, "b": 5.522, "c": 17.049, "beta": 123.98}, "sites": [["Ca", "2a", 0, 0, 0], ["Ca", "2d", 0.5, 0, 0.5], ["Ca", "4e", 0.0449, 0.0204, 0.3917], ["Ca", "4e", 0.2865, 0.5022, 0.7705], ["Ca", "4e", 0.3776, 0.0165, 0.0738], ["Nb", "4e", 0.1768, 0.5103, 0.3371], ["Nb", "4e", 0.3301, 0.5082, 0.1621], ["O", "4e", 0.0474, 0.7005, 0.7502], ["O", "4e", 0.1244, 0.616, 0.4246], ["O", "4e", 0.1714, 0.1699, 0.5515], ["O", "4e", 0.1995, 0.7019, 0.6291], ["O", "4e", 0.2232, 0.0926, 0.7342], ["O", "4e", 0.2636, 0.2096, 0.4026], ["O", "4e", 0.3798, 0.6778, 0.3989], ["O", "4e", 0.4435, 0.6183, 0.1066], ["O", "4e", 0.479, 0.2133, 0.2175]], "relaxed_in": "r²SCAN", "starting_structure": "a calculated one from the Materials Project"}, "values": {"host_band_gap_eV": 4.95, "stable_charges": [1, 0], "further_charges_may_be_stable": true, "transition_levels": [{"charges": "+1/0", "above_valence_band_eV": 4.47, "below_conduction_band_eV": 0.48}]}, "ground_state": {"method": "r²SCAN", "program": "our DFT code", "energy_above_hull_meV_per_atom": 0, "magnetic_order": "none"}, "notes_on_the_results": {"notes": ["VASP then ran HSE06 on two of the defect's structures and on the perfect cell, with the atoms held. Those are the states that were stable in r²SCAN or might become so, and the hybrid hasn't tested any other charge. The valence-band top is the perfect cell's highest level, moved by r²SCAN's step from its k-point to the true top, and the gap of 4.9 eV is HSE06's by our DFT code.", "As the Fermi level rises through the gap, the defect's charge goes from +1 to 0. (+1/0) lies 4.47 eV above the valence-band top and 0.48 eV below the conduction-band bottom. No negative state was found to be stable in the gap (but no starting structure put a second electron into the first one's distortion).", "Counting from the valence-band top, the study from r²SCAN's energies, in the same gap, has (+1/0) at 4.27 eV. That study's energy at a charge of 0 isn't plain r²SCAN's, whose self-interaction tends to spread a carrier. The trapped electron's energy is taken from its orbital, as calculated in the same structure without that carrier.", "At a charge of +1, it has 3 Ca at 2.28 to 2.55 Å and 1 Nb at 2.29 Å, where O had 1 Nb at 1.92 Å and 3 Ca at 2.30 to 2.53 Å. At a charge of 0, with one unpaired electron and 80% of the atoms' spin on one Nb, it has 3 Ca at 2.26 to 2.55 Å and 1 Nb at 2.26 Å, where O had 1 Nb at 1.92 Å and 3 Ca at 2.30 to 2.53 Å.", "With self-interaction taken out, the study in r²SCAN traps an electron 0.68 eV from the conduction-band bottom, at a charge of 0. Methods can differ by half an eV or more on such a carrier, even on one structure.", "At a charge of −1 the extra electrons spread widely from each of the search's usual starting structures that settled in PBEsol, whose conduction band lies too low. So four distorted starting structures were relaxed again at a k-point where that band lies 0.11 eV higher. None gave a settled structure with those electrons localised in the gap. A DX centre isn't ruled out."]}, "run_times": {"this_property": ["Our DFT code, r²SCAN single point (60 atoms, 16 k-points): 16 s on 16 vCPUs (AMD EPYC).", "Our DFT code, HSE06 single point with band energies (60 atoms, 8 k-points, bands at 4 k-points): 5.8 min on 32 vCPUs (AMD EPYC).", "Our DFT code, r²SCAN single point with band energies (60 atoms, 30 k-points, bands at 4 k-points): 19 s on 16 vCPUs (AMD EPYC).", "Our DFT code, r²SCAN DFPT Γ-point phonons, permittivity and Born charges with their ground state (60 atoms, 16 k-points, further k-points of its own for the field's response): 6.7 min on 16 vCPUs (AMD EPYC).", "pydefect, finite-size charge corrections, 13 runs: 2 to 4 s each on 4 vCPUs (AMD EPYC), summing to 42 s.", "Its runs, timed or not, include those on the perfect crystal, and the semilocal search for the defect's structures."]}}